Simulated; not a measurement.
{"formula": "Rb2Nd2HfS6", "space_group": "C2/m", "property": "refractive index and optical absorption", "method": {"name": "r²SCAN+rVV10 by independent particles, moved to HSE06's gap, without excitons, local fields, phonons or spin–orbit coupling", "program": "our DFT code", "known_error": "We have no test with 4f electrons held in the core, and in our tests on 54 other crystals with direct gaps over 1.2 eV, it missed the refractive index measured below the gap by 3% on average."}, "notes": ["The 4f electrons of Nd are held in the core, so every transition from or to them is missing, and the real crystal can absorb light below these onsets.", "Spin–orbit coupling, which is left out, narrows the band gap by an estimated 0.06 eV, but hardly changes the least direct one.", "The onsets share the error of HSE06's gap. In our tests on six semiconductors with 4f electrons in the core, HSE06's gap was narrower than the measured one, mostly an edge of absorption, by 0.35 eV on average and by up to 0.6.", "Coordinates of k are in the reciprocal axes of the conventional cell.", "The remaining notes are on the crystal's structure and ground state.", "Nd is calculated as trivalent, with its 4f electrons held in the core, so their moment and levels are left out. Its PAW file is pslibrary's, regenerated with an added f projector that was set by agreement with VASP.", "The gap in r²SCAN+rVV10 is usually too narrow, but the 4f levels that are left out, above all Pr's and Tb's, can really lie inside a wide gap, and make the real one narrower still.", "The ground state's values with spin–orbit coupling are our DFT code's without it, plus the changes that VASP finds in r²SCAN, since our DFT code can't add it with our PAW files that hold 4f electrons in the core."], "values": {"refractive_index_at_long_wavelengths": 2.21, "electronic_permittivity": 4.87, "refractive_index_at_589_nm": 2.34, "refractive_index_at_589_nm_by_polarisation": {"perpendicular to the ab plane": 2.19, "along a": 2.4, "along b": 2.41}, "birefringence_at_long_wavelengths": 0.164, "birefringence_at_589_nm": 0.216, "abbe_number": 12, "onset_of_direct_absorption_at_1_per_μm_eV": 3.49, "onset_above_band_gap_eV": 0.52, "onset_of_direct_absorption_at_10_per_μm_eV": 3.65, "direct_absorption_at_589_nm_per_μm": 0, "efficiency_of_an_ideal_solar_cell_0.5_μm_thick_by_direct_absorption_percent": 1.3}, "structure": {"cell": {"a": 6.99, "b": 11.958, "c": 8.098, "beta": 107.28}, "sites": [["Rb", "4g", 0, 0.1724, 0], ["Nd", "4h", 0, 0.3338, 0.5], ["Hf", "2c", 0, 0, 0.5], ["S", "4i", 0.2371, 0, 0.3106], ["S", "8j", 0.2189, 0.1532, 0.6907]], "relaxed_in": "r²SCAN+rVV10", "starting_structure": "a calculated one from the Alexandria database"}, "ground_state": {"method": "r²SCAN+rVV10", "program": "our DFT code", "energy_above_hull_meV_per_atom": 28, "magnetic_order_without_4f_moments": "none"}, "notes_on_the_results": {"notes": ["Every transition is moved up by 0.62 eV, which makes the least direct gap 3.15 eV, as in HSE06. The band gap in HSE06 is 2.97 eV, and without phonons nothing is absorbed between the two.", "The transition across r²SCAN+rVV10's least direct gap, at the zone-boundary point k = (0, 1, 0), is forbidden or nearly so: its Kane energy 2|p|²/m is under 0.01 eV. The first transition at that point whose mean Kane energy is 1 eV or more lies 0.38 eV higher.", "Direct absorption that is under 1 per μm, but can still matter in a thick piece, begins at the least direct gap of 3.15 eV.", "Some polarisation reaches 1 per μm at 3.47 eV, and at 3.56 eV all of them do, a spread of 0.10 eV. The first polarisation lies nearly perpendicular to the bc plane and the last at 5° from c, 89° apart.", "Up to 10 eV, the mean ε₂, smoothed by 0.1 eV, has peaks of 8.3 at 4.0 eV and 7.5 at 6.9 eV.", "Sunlight (AM1.5G) offers 2.0 mA/cm² above the band gap of 2.97 eV, of which a film 500 nm thick on a mirror, with no reflection at its front, absorbs 0.5 by direct transitions. With only the radiative loss of a perfect absorber with that gap, a film's efficiency would be 1.3%."]}, "run_times": {"this_property": ["Our DFT code, HSE06 single point with band energies (11 atoms, 30 k-points, bands at 6 k-points): 3.6 min on 16 vCPUs (Intel Xeon).", "Our DFT code, r²SCAN+rVV10 single point with independent-particle optics (11 atoms, 63 k-points, 124 bands, k·p interpolation between the k-points): 2.7 min on 4 vCPUs (Intel Xeon).", "Our DFT code, r²SCAN+rVV10 single point with independent-particle optics (11 atoms, 63 k-points, 1 k-point for the optics, 40 empty bands): 87 s on 4 vCPUs (Intel Xeon).", "Together these used 75 vCPU-minutes."]}}